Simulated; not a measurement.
{"formula": "TiCoSn", "space_group": "F-43m", "property": "cell", "units": {"volume": "Å³ per atom", "a": "Å"}, "notes": ["A calculated cell leaves out zero-point and thermal expansion, unless its method names them.", "The starting structure is a calculated one from the Materials Project, with 3 atoms in the primitive cell.", "Each ground state has the lowest of a few collinear magnetic orders, which needn't be the real crystal's.", "A method without structure_from relaxed the crystal itself. Its time sums all of its runs on this crystal, with any search of magnetic orders. A method with structure_from starts from that ground state, whose runs its time leaves out, and so does one with relaxed_again_from, which then relaxes the crystal by its own method. Runs on elements and free atoms, which many crystals share, are mostly left out too. Machines differ, so like runs' times can differ severalfold. K-points are counted before symmetry."], "calculated": {"learned potentials": [{"method": "MACE-MPA-0 (a learned potential that was trained on PBE), at its own relaxed structure and not DFT's", "program": "UPET 0.3.1; MACE 0.3.16; ASE 3.30", "calculation": "a look by learned potentials", "values": {"volume": 17.25}, "vCPU_hours": 0.53, "longest_run": "The learned potentials MACE-MPA-0, PET-MAD, PET-OMat and PET-OMATPES, relaxation in each (2 atoms): 41 s on 4 vCPUs (AMD EPYC)", "time_is_shared_with": ["PET-OMATPES", "PET-OMat"]}, {"method": "PET-OMat (a learned potential that was trained on PBE), at its own relaxed structure and not DFT's", "program": "UPET 0.3.1; MACE 0.3.16; ASE 3.30", "calculation": "a look by learned potentials", "values": {"volume": 17.59}, "vCPU_hours": 0.53, "longest_run": "The learned potentials MACE-MPA-0, PET-MAD, PET-OMat and PET-OMATPES, relaxation in each (2 atoms): 41 s on 4 vCPUs (AMD EPYC)", "time_is_shared_with": ["PET-OMATPES", "MACE-MPA-0"]}, {"method": "PET-OMATPES (a learned potential that was trained on r²SCAN), at its own relaxed structure and not DFT's", "program": "UPET 0.3.1; MACE 0.3.16; ASE 3.30", "calculation": "a look by learned potentials", "values": {"volume": 17.26}, "vCPU_hours": 0.53, "longest_run": "The learned potentials MACE-MPA-0, PET-MAD, PET-OMat and PET-OMATPES, relaxation in each (2 atoms): 41 s on 4 vCPUs (AMD EPYC)", "time_is_shared_with": ["PET-OMat", "MACE-MPA-0"]}], "the local density approximation": [{"method": "LDA", "program": "our DFT code", "values": {"volume": 16.37, "a": 5.813}, "magnetic_order": "none", "vCPU_hours": 0.27, "longest_run": "Our DFT code, LDA relaxation (3 atoms, 16×16×16 k-mesh, spin-polarised, 4 steps): 40 s on 4 vCPUs (Intel Xeon)"}], "GGAs": [{"method": "AM05", "program": "VASP 6.6.1", "values": {"volume": 16.84, "a": 5.868}, "magnetic_order": "none"}, {"method": "BLYP", "program": "our DFT code", "values": {"volume": 18.31, "a": 6.034}, "magnetic_order": "ferromagnetic", "vCPU_hours": 0.94, "longest_run": "Our DFT code, BLYP single point (6 atoms, 2,048 k-points, spin-polarised): 4.5 min on 4 vCPUs (Intel Xeon)"}, {"method": "PBE", "program": "VASP 6.6.1", "values": {"volume": 17.58, "a": 5.953}, "magnetic_order": "ferromagnetic"}, {"method": "PBE", "program": "our DFT code", "values": {"volume": 17.58, "a": 5.953}, "magnetic_order": "ferromagnetic", "vCPU_hours": 0.26, "longest_run": "Our DFT code, PBE single point (6 atoms, 432 k-points, spin-polarised, light settings): 28 s on 4 vCPUs (Intel Xeon)"}, {"method": "PBEsol", "program": "our DFT code", "values": {"volume": 16.88, "a": 5.873}, "magnetic_order": "ferromagnetic, undecided", "vCPU_hours": 0.24, "longest_run": "Our DFT code, PBEsol single point with band energies (3 atoms, 16×16×16 k-mesh, bands at 145 k-points, spin-polarised): 28 s on 4 vCPUs (Intel Xeon)"}, {"method": "PBEsol", "program": "VASP 6.6.1", "values": {"volume": 16.87, "a": 5.872}, "magnetic_order": "none"}, {"method": "revPBE", "program": "our DFT code", "values": {"volume": 17.9, "a": 5.989}, "magnetic_order": "ferromagnetic", "vCPU_hours": 0.95, "longest_run": "Our DFT code, revPBE relaxation (6 atoms, 2,048 k-points, spin-polarised, 4 steps): 2.2 min on 16 vCPUs (Intel Xeon)"}, {"method": "RPBE", "program": "our DFT code", "values": {"volume": 18.02, "a": 6.003}, "magnetic_order": "ferromagnetic", "vCPU_hours": 0.43, "longest_run": "Our DFT code, RPBE single point (6 atoms, 2,048 k-points, spin-polarised): 84 s on 4 vCPUs (Intel Xeon)"}], "GGAs with dispersion forces": [{"method": "BEEF-vdW", "program": "VASP 6.6.1", "values": {"volume": 17.78, "a": 5.975}, "magnetic_order": "ferromagnetic"}, {"method": "optB86b-vdW", "program": "VASP 6.6.1", "values": {"volume": 17.15, "a": 5.904}, "magnetic_order": "none"}, {"method": "optB88-vdW", "program": "VASP 6.6.1", "values": {"volume": 17.43, "a": 5.936}, "magnetic_order": "ferromagnetic"}, {"method": "PBE+D3", "program": "our DFT code", "values": {"volume": 16.98, "a": 5.884}, "magnetic_order": "ferromagnetic", "vCPU_hours": 0.22, "longest_run": "Our DFT code, PBE+D3 relaxation (3 atoms, 16×16×16 k-mesh, spin-polarised, 3 steps): 26 s on 4 vCPUs (Intel Xeon)"}, {"method": "rev-vdW-DF2", "program": "VASP 6.6.1", "values": {"volume": 17.21, "a": 5.911}, "magnetic_order": "none"}, {"method": "revPBE+D3", "program": "our DFT code", "values": {"volume": 16.76, "a": 5.858}, "magnetic_order": "ferromagnetic", "vCPU_hours": 0.23, "longest_run": "Our DFT code, revPBE+D3 relaxation (3 atoms, 16×16×16 k-mesh, spin-polarised, 4 steps): 28 s on 4 vCPUs (Intel Xeon)"}, {"method": "rVV10", "program": "VASP 6.6.1", "values": {"volume": 17.87, "a": 5.986}, "magnetic_order": "ferromagnetic"}, {"method": "vdW-DF-cx", "program": "VASP 6.6.1", "values": {"volume": 16.94, "a": 5.88}, "magnetic_order": "none"}, {"method": "vdW-DF2", "program": "VASP 6.6.1", "values": {"volume": 18.79, "a": 6.087}, "magnetic_order": "ferromagnetic, undecided"}, {"method": "vdW-DF3-opt2", "program": "VASP 6.6.1", "values": {"volume": 17.14, "a": 5.903}, "magnetic_order": "none"}], "meta-GGAs": [{"method": "LAK", "program": "VASP 6.6.1", "values": {"volume": 18.72, "a": 6.079}, "magnetic_order": "ferrimagnetic"}, {"method": "r²SCAN", "program": "our DFT code", "values": {"volume": 17.42, "a": 5.934}, "magnetic_order": "ferrimagnetic, undecided", "vCPU_hours": 0.96, "longest_run": "Our DFT code, r²SCAN single point (6 atoms, 432 k-points, spin-polarised, light settings): 91 s on 4 vCPUs (Intel Xeon)"}, {"method": "r²SCAN", "program": "VASP 6.6.1", "values": {"volume": 17.4, "a": 5.933}, "magnetic_order": "antiferromagnetic"}, {"method": "r²SCAN+D3", "program": "our DFT code", "values": {"volume": 17.13, "a": 5.902}, "magnetic_order": "ferrimagnetic", "vCPU_hours": 2.9, "longest_run": "Our DFT code, r²SCAN+D3 single point, with its SCF unconverged (12 atoms, 6×6×6 k-mesh, spin-polarised, light settings): 8.8 min on 4 vCPUs (Intel Xeon)"}, {"method": "r²SCAN+D4", "program": "our DFT code", "values": {"volume": 17.25, "a": 5.916}, "magnetic_order": "antiferromagnetic", "vCPU_hours": 0.59, "longest_run": "Our DFT code, r²SCAN+D4 single point (12 atoms, 216 k-points, spin-polarised, light settings): 57 s on 4 vCPUs (Intel Xeon)"}, {"method": "r²SCAN+rVV10", "program": "our DFT code", "values": {"volume": 17.22, "a": 5.912}, "magnetic_order": "antiferromagnetic", "vCPU_hours": 0.51, "longest_run": "Our DFT code, r²SCAN+rVV10 single point (6 atoms, 432 k-points, spin-polarised, light settings): 30 s on 4 vCPUs (Intel Xeon)"}], "hybrid functionals": [{"method": "B3LYP", "program": "our DFT code", "values": {"volume": 18.25}, "magnetic_order": "ferrimagnetic, undecided", "vCPU_hours": 9.4, "longest_run": "Our DFT code, B3LYP relaxation (6 atoms, 216 k-points, spin-polarised, 6 steps): 14 min on 16 vCPUs (AMD EPYC)", "notes_on_the_results": {"notes": ["Its relaxed structure has space group P-4m2."]}}, {"method": "HSE06", "program": "our DFT code", "values": {"volume": 18.02, "a": 6.002}, "magnetic_order": "ferrimagnetic", "vCPU_hours": 17, "longest_run": "Our DFT code, HSE06 relaxation (6 atoms, 216 k-points, spin-polarised, 6 steps): 25 min on 16 vCPUs (Intel Xeon)"}, {"method": "HSE06+D3", "program": "our DFT code", "values": {"volume": 16.79, "a": 5.862}, "magnetic_order": "antiferromagnetic, undecided", "vCPU_hours": 9.1, "longest_run": "Our DFT code, HSE06+D3 single point (6 atoms, 216 k-points, spin-polarised): 12 min on 16 vCPUs (AMD EPYC)"}, {"method": "HSEsol", "program": "our DFT code", "values": {"volume": 17.19, "a": 5.908}, "magnetic_order": "ferrimagnetic, undecided", "vCPU_hours": 10, "longest_run": "Our DFT code, HSEsol relaxation (6 atoms, 216 k-points, spin-polarised, 4 steps): 19 min on 16 vCPUs (Intel Xeon)"}, {"method": "PBE0", "program": "our DFT code", "values": {"volume": 17.95, "a": 5.995}, "magnetic_order": "ferrimagnetic, undecided", "vCPU_hours": 8.7, "longest_run": "Our DFT code, PBE0 relaxation (6 atoms, 216 k-points, spin-polarised, 5 steps): 7.9 min on 16 vCPUs (AMD EPYC)"}, {"method": "r²SCAN0", "program": "our DFT code", "values": {"volume": 18.14, "a": 6.015}, "magnetic_order": "ferrimagnetic", "vCPU_hours": 11, "longest_run": "Our DFT code, r²SCAN0 relaxation (6 atoms, 216 k-points, spin-polarised, 6 steps): 14 min on 16 vCPUs (AMD EPYC)"}, {"method": "r²SCANh", "program": "our DFT code", "values": {"volume": 17.65}, "magnetic_order": "ferrimagnetic, undecided", "vCPU_hours": 9.0, "longest_run": "Our DFT code, r²SCANh relaxation (6 atoms, 216 k-points, spin-polarised, 8 steps): 16 min on 16 vCPUs (AMD EPYC)", "notes_on_the_results": {"notes": ["Its relaxed structure has space group P-4m2."]}}]}, "without_a_value": [{"methods": ["r²SCAN in ABINIT", "MS2 in VASP"], "why": "It gave no result. The electrons settled in another state when the bands were calculated."}, {"methods": ["PBE+U in our DFT code"], "why": "Our set-up doesn't run it: PBE+U's Hubbard U and elements' energies were fitted to oxides, and don't hold in an alloy."}, {"methods": ["SCAN in VASP"], "why": "Our set-up doesn't run it."}, {"methods": ["revTPSS in VASP"], "why": "Our set-up doesn't run it."}, {"methods": ["r²SCAN-L in VASP"], "why": "Our set-up doesn't run it."}, {"methods": ["OFR2 in VASP"], "why": "It gave no result. The electrons did not reach self-consistency."}]}